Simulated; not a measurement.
{"formula": "La5Ni2Si", "space_group": "I4/mcm", "property": "electric field gradients and quadrupole couplings", "method": {"name": "r²SCAN", "program": "our DFT code", "known_error": "In our tests on 74 crystals, 83 quadrupole couplings of various elements lay typically 10% from the measured ones, and within 25% four times in five, though small ones can be far off."}, "notes": ["The gradients are for atoms at rest. Vzz is the tensor's principal value of largest size. A coupling is the size of eQVzz/h, for the isotope's tabulated quadrupole moment Q (Stone, IAEA, INDC(NDS)-0833, 2021). A site's number counts its element's sites in the structure's order.", "The gradient at Ni is less sure than the known error says. In our repeats of gradients over 0.3 × 10²¹ V/m² that passed our other checks, our DFT code's and VASP's sizes differed by over a quarter at 17 of 48 sites of Ni and 12 of 44 of Ir, against 4% of all others."], "caution": "Some of these results are doubtful; see the notes after them.", "values": {"sites": {"La1": {"Vzz_1e21_V_per_m2": -7.7, "asymmetry": 0.0, "Vzz_axis": "along c (towards a neighbouring Si)", "isotope": "139La", "quadrupole_coupling_size_MHz": 38.4, "highest_NQR_line_MHz": 8.22}, "La2": {"Vzz_1e21_V_per_m2": 8.79, "asymmetry": 0.63, "Vzz_axis": "at 57° to its shortest bond (to Ni)", "isotope": "139La", "quadrupole_coupling_size_MHz": 43.8, "highest_NQR_line_MHz": 8.99}, "Ni": {"Vzz_1e21_V_per_m2": -4.89, "asymmetry": 0.03, "isotope": "61Ni", "quadrupole_coupling_size_MHz": 19.1, "highest_NQR_line_MHz": 9.58}, "Si": {"Vzz_1e21_V_per_m2": -1.24, "asymmetry": 0.0}}}, "structure": {"cell": {"a": 7.995, "c": 13.223}, "sites": [["La", "4c", 0, 0, 0], ["La", "16l", 0.1625, 0.6625, 0.1415], ["Ni", "8h", 0.3788, 0.8788, 0], ["Si", "4a", 0, 0, 0.25]], "relaxed_in": "r²SCAN", "starting_structure": "a calculated one from the Alexandria database"}, "ground_state": {"method": "r²SCAN", "program": "our DFT code", "energy_above_hull_meV_per_atom": 38, "magnetic_order": "none"}, "notes_on_the_results": {"notes": ["At Ni and Si, a coarser mesh of k-points may change the gradient by up to a quarter, or by 0.04 × 10²¹ V/m² where it is small."]}, "run_times": {"this_property": ["Our DFT code, r²SCAN single point with electric field gradients, 2 runs (16 atoms): 10 s (245 k-points) and 23 s (432 k-points) on 16 vCPUs (AMD EPYC)."]}}